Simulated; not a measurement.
{"formula": "ZrPN3", "space_group": "C2/c", "property": "infrared spectrum", "method": {"name": "r²SCAN, from the harmonic vibrations at Γ and the Born charges", "program": "dft", "known_error": "In our tests of r²SCAN on 200 measured infrared and Raman lines of 41 crystals, half of the frequencies were within 1.6% and nine in ten within 7%, soft ones worst, but no intensity was compared with a measurement."}, "notes": ["By symmetry, the optical modes are 14Ag + 16Bg, seen in Raman spectra alone; and 13Au + 14Bu, seen in infrared spectra alone.", "Only a few kinds of bond are examined in naming a mode's motion, so it may also stretch others.", "The lines are at their harmonic, transverse frequencies. Stability away from Γ wasn't calculated. Intensities are areas, averaged over directions and for a mole of the formula as it's written. A relative one has the largest as 100, and is null where symmetry forbids the line. Brackets give the direction of the field that is absorbed. Only the main shares of the kinetic energy are given.", "The remaining notes are on the crystal's structure and ground state.", "The gap in r²SCAN is typically 20 to 30% too narrow, by our tests."], "values": {"infrared_active_lines": 27, "strongest_line_cm-1": 949, "its_intensity_km_per_mol": 2227, "total_intensity_km_per_mol": 9276, "highest_polar_longitudinal_frequency_cm-1": 1150, "lines": [{"frequency_cm-1": 98, "symmetry": "Bg", "relative_intensity": null, "raman_active": true, "kinetic_energy": "Zr 82%"}, {"frequency_cm-1": 116, "symmetry": "Bg", "relative_intensity": null, "raman_active": true, "kinetic_energy": "Zr 91%"}, {"frequency_cm-1": 135, "symmetry": "Bu (⊥ b)", "relative_intensity": 0, "raman_active": false, "kinetic_energy": "Zr 94%"}, {"frequency_cm-1": 154, "symmetry": "Ag", "relative_intensity": null, "raman_active": true, "kinetic_energy": "Zr 57%, N 31%"}, {"frequency_cm-1": 174, "symmetry": "Bu (⊥ b)", "relative_intensity": 13, "raman_active": false, "kinetic_energy": "N 37%, Zr 35%, P 28%"}, {"frequency_cm-1": 182, "symmetry": "Bg", "relative_intensity": null, "raman_active": true, "kinetic_energy": "Zr 83%"}, {"frequency_cm-1": 197, "symmetry": "Au (∥ b)", "relative_intensity": 0, "raman_active": false, "kinetic_energy": "Zr 81%"}, {"frequency_cm-1": 205, "symmetry": "Ag", "relative_intensity": null, "raman_active": true, "kinetic_energy": "Zr 52%, P 27%, N 22%"}, {"frequency_cm-1": 225, "symmetry": "Ag", "relative_intensity": null, "raman_active": true, "kinetic_energy": "Zr 69%, N 18%"}, {"frequency_cm-1": 237, "symmetry": "Bg", "relative_intensity": null, "raman_active": true, "kinetic_energy": "N 57%, P 34%"}, {"frequency_cm-1": 238, "symmetry": "Bu (⊥ b)", "relative_intensity": 1, "raman_active": false, "kinetic_energy": "Zr 89%"}, {"frequency_cm-1": 243, "symmetry": "Au (∥ b)", "relative_intensity": 18, "raman_active": false, "kinetic_energy": "Zr 40%, N 36%, P 24%"}, {"frequency_cm-1": 265, "symmetry": "Bg", "relative_intensity": null, "raman_active": true, "kinetic_energy": "Zr 80%"}, {"frequency_cm-1": 266, "symmetry": "Bu (⊥ b)", "relative_intensity": 12, "raman_active": false, "kinetic_energy": "N 73%, Zr 19%"}, {"frequency_cm-1": 296, "symmetry": "Ag", "relative_intensity": null, "raman_active": true, "kinetic_energy": "N 65%, P 32%"}, {"frequency_cm-1": 319, "symmetry": "Bu (⊥ b)", "relative_intensity": 9, "raman_active": false, "kinetic_energy": "N 86%"}, {"frequency_cm-1": 332, "symmetry": "Bg", "relative_intensity": null, "raman_active": true, "kinetic_energy": "N 72%, Zr 23%"}, {"frequency_cm-1": 357, "symmetry": "Au (∥ b)", "relative_intensity": 13, "raman_active": false, "kinetic_energy": "N 78%, Zr 17%"}, {"frequency_cm-1": 358, "symmetry": "Ag", "relative_intensity": null, "raman_active": true, "kinetic_energy": "N 60%, P 30%"}, {"frequency_cm-1": 359, "symmetry": "Bu (⊥ b)", "relative_intensity": 13, "raman_active": false, "kinetic_energy": "N 61%, P 26%"}, {"frequency_cm-1": 382, "symmetry": "Bg", "relative_intensity": null, "raman_active": true, "kinetic_energy": "N 80%, P 16%"}, {"frequency_cm-1": 403, "symmetry": "Bu (⊥ b)", "relative_intensity": 15, "raman_active": false, "kinetic_energy": "N 68%, Zr 16%, P 15%"}, {"frequency_cm-1": 404, "symmetry": "Ag", "relative_intensity": null, "raman_active": true, "kinetic_energy": "N 84%"}, {"frequency_cm-1": 408, "symmetry": "Au (∥ b)", "relative_intensity": 0, "raman_active": false, "kinetic_energy": "N 79%, P 20%"}, {"frequency_cm-1": 416, "symmetry": "Bg", "relative_intensity": null, "raman_active": true, "kinetic_energy": "N 81%"}, {"frequency_cm-1": 423, "symmetry": "Ag", "relative_intensity": null, "raman_active": true, "kinetic_energy": "N 73%, P 26%"}, {"frequency_cm-1": 448, "symmetry": "Au (∥ b)", "relative_intensity": 4, "raman_active": false, "kinetic_energy": "N 95%"}, {"frequency_cm-1": 460, "symmetry": "Bg", "relative_intensity": null, "raman_active": true, "kinetic_energy": "N 64%, P 26%"}, {"frequency_cm-1": 464, "symmetry": "Au (∥ b)", "relative_intensity": 0, "raman_active": false, "kinetic_energy": "P 53%, N 44%"}, {"frequency_cm-1": 484, "symmetry": "Bu (⊥ b)", "relative_intensity": 48, "raman_active": false, "kinetic_energy": "N 76%, P 22%"}, {"frequency_cm-1": 518, "symmetry": "Ag", "relative_intensity": null, "raman_active": true, "kinetic_energy": "N 94%"}, {"frequency_cm-1": 548, "symmetry": "Au (∥ b)", "relative_intensity": 24, "raman_active": false, "kinetic_energy": "N 69%, P 31%"}, {"frequency_cm-1": 552, "symmetry": "Bu (⊥ b)", "relative_intensity": 32, "raman_active": false, "kinetic_energy": "N 84%"}, {"frequency_cm-1": 554, "symmetry": "Bg", "relative_intensity": null, "raman_active": true, "kinetic_energy": "N 68%, P 27%"}, {"frequency_cm-1": 575, "symmetry": "Bg", "relative_intensity": null, "raman_active": true, "kinetic_energy": "N 90%"}, {"frequency_cm-1": 590, "symmetry": "Ag", "relative_intensity": null, "raman_active": true, "kinetic_energy": "N 68%, P 30%"}, {"frequency_cm-1": 607, "symmetry": "Bu (⊥ b)", "relative_intensity": 5, "raman_active": false, "kinetic_energy": "N 50%, P 45%"}, {"frequency_cm-1": 619, "symmetry": "Au (∥ b)", "relative_intensity": 3, "raman_active": false, "kinetic_energy": "N 87%"}, {"frequency_cm-1": 646, "symmetry": "Ag", "relative_intensity": null, "raman_active": true, "kinetic_energy": "N 70%, P 29%"}, {"frequency_cm-1": 648, "symmetry": "Au (∥ b)", "relative_intensity": 0, "raman_active": false, "kinetic_energy": "P 62%, N 38%"}, {"frequency_cm-1": 648, "symmetry": "Bg", "relative_intensity": null, "raman_active": true, "kinetic_energy": "N 69%, P 27%"}, {"frequency_cm-1": 663, "symmetry": "Bu (⊥ b)", "relative_intensity": 15, "raman_active": false, "kinetic_energy": "N 63%, P 34%"}, {"frequency_cm-1": 675, "symmetry": "Au (∥ b)", "relative_intensity": 0, "raman_active": false, "kinetic_energy": "N 84%"}, {"frequency_cm-1": 686, "symmetry": "Bg", "relative_intensity": null, "raman_active": true, "kinetic_energy": "P 62%, N 37%"}, {"frequency_cm-1": 707, "symmetry": "Ag", "relative_intensity": null, "raman_active": true, "kinetic_energy": "N 73%, P 26%"}, {"frequency_cm-1": 852, "symmetry": "Bu (⊥ b)", "relative_intensity": 32, "raman_active": false, "kinetic_energy": "N 87%", "motion": "stretches P–N"}, {"frequency_cm-1": 866, "symmetry": "Ag", "relative_intensity": null, "raman_active": true, "kinetic_energy": "N 89%", "motion": "stretches P–N"}, {"frequency_cm-1": 917, "symmetry": "Bg", "relative_intensity": null, "raman_active": true, "kinetic_energy": "N 79%, P 21%", "motion": "stretches P–N"}, {"frequency_cm-1": 938, "symmetry": "Au (∥ b)", "relative_intensity": 28, "raman_active": false, "kinetic_energy": "N 83%, P 17%", "motion": "stretches P–N"}, {"frequency_cm-1": 949, "symmetry": "Bu (⊥ b)", "relative_intensity": 100, "raman_active": false, "kinetic_energy": "N 67%, P 33%", "motion": "stretches P–N"}, {"frequency_cm-1": 959, "symmetry": "Bg", "relative_intensity": null, "raman_active": true, "kinetic_energy": "N 82%, P 18%", "motion": "stretches P–N"}, {"frequency_cm-1": 988, "symmetry": "Au (∥ b)", "relative_intensity": 0, "raman_active": false, "kinetic_energy": "N 93%", "motion": "stretches P–N"}, {"frequency_cm-1": 1009, "symmetry": "Ag", "relative_intensity": null, "raman_active": true, "kinetic_energy": "N 68%, P 32%", "motion": "stretches P–N"}, {"frequency_cm-1": 1049, "symmetry": "Bg", "relative_intensity": null, "raman_active": true, "kinetic_energy": "N 85%", "motion": "stretches P–N"}, {"frequency_cm-1": 1066, "symmetry": "Bu (⊥ b)", "relative_intensity": 7, "raman_active": false, "kinetic_energy": "N 82%, P 18%", "motion": "stretches P–N"}, {"frequency_cm-1": 1091, "symmetry": "Au (∥ b)", "relative_intensity": 20, "raman_active": false, "kinetic_energy": "N 76%, P 24%", "motion": "stretches P–N"}, {"frequency_cm-1": 1093, "symmetry": "Ag", "relative_intensity": null, "raman_active": true, "kinetic_energy": "N 85%", "motion": "stretches P–N"}]}, "structure": {"cell": {"a": 9.821, "b": 8.862, "c": 5.261, "beta": 105.36}, "sites": [["Zr", "4e", 0, 0.1034, 0.25], ["Zr", "4e", 0, 0.6739, 0.25], ["P", "8f", 0.2097, 0.4079, 0.2533], ["N", "8f", 0.1211, 0.1043, 0.6561], ["N", "8f", 0.1285, 0.2578, 0.1343], ["N", "8f", 0.1435, 0.4698, 0.5002]], "relaxed_in": "r²SCAN", "starting_structure": "a calculated one from the Alexandria database"}, "ground_state": {"method": "r²SCAN", "program": "dft", "energy_above_hull_meV_per_atom": 0, "magnetic_order": "none"}, "notes_on_the_results": {"notes": ["The Born charges, as means over directions and each element's atoms, are 5.12 for Zr, 4.26 for P and −3.13 for N. A line's dipole needn't follow from the mean Born charges, since their principal values run from 3.88 to 6.31 for Zr, from 3.12 to 5.54 for P and from −4.42 to −1.70 for N."]}, "run_times": {"this_property": ["r²SCAN DFPT Γ-point phonons, permittivity and Born charges with their ground state (20 atoms, 75 k-points, further k-points of its own for the field's response): 38 s on 16 vCPUs (AMD EPYC)."]}}